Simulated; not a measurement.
{"formula": "KCoC4O4", "space_group": "C2/c", "property": "refractive index and optical absorption", "method": {"name": "r²SCAN by independent particles, moved to HSE06's gap, without excitons, local fields, phonons or spin–orbit coupling", "program": "dft", "known_error": "In our tests on 54 crystals with direct gaps over 1.2 eV, it missed the refractive index measured below the gap by 3% on average, while Abbe numbers were about a quarter too high, and absorption near the edge was often only half the measured."}, "notes": ["The onsets share the error of HSE06's gap. In our tests on eight compounds of Cr, Fe, Co or Ni without moments, HSE06's gap was always wider than the measured one, by 0.5 to 2.3 eV, about as much as it lay above plain r²SCAN's.", "Coordinates of k are in the reciprocal axes of the conventional cell.", "The remaining notes are on the crystal's structure and ground state.", "The gap in r²SCAN is typically 20 to 30% too narrow, by our tests."], "caution": "Some of these results are doubtful; see the notes after them.", "values": {"refractive_index_at_long_wavelengths": 1.77, "electronic_permittivity": 3.14, "refractive_index_at_589_nm": 1.83, "refractive_index_at_589_nm_by_polarisation": {"at 12° from c": 1.79, "at 48° from a": 1.8, "along b": 1.89}, "birefringence_at_long_wavelengths": 0.084, "birefringence_at_589_nm": 0.095, "abbe_number": 19, "onset_of_direct_absorption_at_1_per_μm_eV": 5.0, "onset_above_band_gap_eV": 0.01, "onset_of_direct_absorption_at_10_per_μm_eV": 5.05, "direct_absorption_at_589_nm_per_μm": 0, "efficiency_of_an_ideal_solar_cell_0.5_μm_thick_by_direct_absorption_percent": 0.0}, "structure": {"cell": {"a": 21.494, "b": 5.747, "c": 14.009, "beta": 125.97}, "sites": [["K", "8f", 0.1762, 0.0626, 0.065], ["Co", "8f", 0.1213, 0.3062, 0.2546], ["C", "8f", 0.033, 0.1772, 0.1466], ["C", "8f", 0.1047, 0.4795, 0.3397], ["C", "8f", 0.149, 0.4943, 0.6933], ["C", "8f", 0.1847, 0.0837, 0.3398], ["O", "8f", 0.0262, 0.0944, 0.4223], ["O", "8f", 0.0938, 0.4002, 0.8946], ["O", "8f", 0.1681, 0.35, 0.6572], ["O", "8f", 0.2247, 0.0684, 0.8998]], "relaxed_in": "r²SCAN", "starting_structure": "a measured one from the Crystallography Open Database"}, "ground_state": {"method": "r²SCAN", "program": "dft", "energy_above_hull_meV_per_atom": 272, "magnetic_order": "none"}, "notes_on_the_results": {"notes": ["Every transition is moved up by 0.92 eV, which makes the least direct gap 5.00 eV, as in HSE06. That is also its band gap, to within 0.02 eV.", "The transition across r²SCAN's least direct gap, at a point near k = (0.67, 0.44, 0), is weak: its Kane energy 2|p|²/m is 0.32 eV, as a mean over polarisations. That is summed over the 2 transitions within about 0.03 eV of the lowest. The first transition at that point whose mean Kane energy is 1 eV or more lies 0.18 eV higher. But absorption is strong just above that gap, so the transition across the least direct gap doesn't describe the edge.", "The polarisations' onsets lie close together: their spread, from where one reaches 1 per μm to where all do, is 0.02 eV.", "Up to 12 eV, the mean ε₂, smoothed by 0.1 eV, has peaks of 8.1 at 5.5 eV, 7.8 at 6.0 eV, 3.9 at 7.2 eV and 4.6 at 11.3 eV.", "If this gap lies between the filled and the empty d levels of Co, HSE06 may overstate it, since in pyrite it sets such levels over 1 eV farther apart than GW does (Zhang and Jiang, 2021, Front. Chem. 9, 747972). The onsets would then be too high, and the index too low."]}, "run_times": {"this_property": ["HSE06 single point with band energies (40 atoms, 10 k-points, bands at 6 k-points): 36 s on 32 vCPUs (AMD EPYC).", "r²SCAN single point with independent-particle optics (40 atoms, 24 k-points, 291 bands, k·p interpolation between the k-points): 56 s on 16 vCPUs (AMD EPYC).", "r²SCAN single point with independent-particle optics (40 atoms, 24 k-points, 1 k-point for the optics, 96 empty bands): 33 s on 16 vCPUs (AMD EPYC).", "Together these used 43 vCPU-minutes."]}}